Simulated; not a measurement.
{"formula": "SrZnHf2N4", "space_group": "Cmcm", "property": "Seebeck coefficient against doping and temperature", "of": {"carriers": "holes"}, "method": {"name": "Boltzmann equation at a constant relaxation time, on r²SCAN's bands with spin–orbit coupling", "program": "The DFT code and BoltzTraP2 26.3.1", "known_error": "In our tests on 18 doped crystals with gaps under 1 eV in r²SCAN, it missed 76 measured coefficients by 24 μV/K in the median, and nine in ten by under 100. Our checks add no k-points between the lines that a note describes, so a value can occasionally be off by several times what they show, above all where many bands cross near an edge, as in a supercell."}, "notes": ["Each mass is that of one parabolic band with as many holes and the same conductivity or Seebeck coefficient. Those are of the holes alone, and count the undoped crystal's own among them.", "The values without an axis are for grains of all orientations side by side.", "While one sign of carrier conducts, the coefficient depends on how the relaxation time changes with energy, and not on its length. The second set of values has scattering in proportion to the density of states, which in doped crystals missed measurements by more, nearly always falling short, and sometimes had the wrong sign.", "Doping only moves the Fermi level in the static crystal's bands, which is crude at 10²¹ per cm³. Phonon drag and polarons are left out, and whether the crystal can be so doped or so heated isn't calculated."], "caution": "Some of these results are doubtful; see the notes after them.", "structure": {"cell": {"a": 3.307, "b": 11.067, "c": 11.354}, "sites": [["Sr", "4c", 0, 0.1017, 0.25], ["Zn", "4c", 0, 0.834, 0.25], ["Hf", "8f", 0, 0.3661, 0.0506], ["N", "4a", 0, 0, 0], ["N", "4c", 0, 0.4301, 0.25], ["N", "8f", 0, 0.2585, 0.6022]], "relaxed_in": "r²SCAN", "starting_structure": "a calculated one from the Alexandria database"}, "values": {"net_doping_per_cm3": [1e+18, 1e+19, 1e+20, 1e+21], "seebeck_coefficient_microvolt_per_K": {"300 K": [480, 293, 175, 94], "600 K": [682, 486, 302, 146], "900 K": [470, 554, 363, 181]}, "seebeck_coefficient_with_scattering_by_density_of_states_microvolt_per_K": {"300 K": [379, 185, 20, 47], "600 K": [524, 327, 143, 64], "900 K": [18, 407, 229, 99]}, "seebeck_coefficient_by_axis_microvolt_per_K": {"a": {"300 K": [454, 265, 145, 101], "600 K": [667, 472, 293, 155], "900 K": [377, 555, 368, 193]}, "b": {"300 K": [461, 272, 144, 90], "600 K": [664, 468, 289, 154], "900 K": [329, 550, 363, 190]}, "c": {"300 K": [550, 364, 225, 88], "600 K": [707, 509, 317, 135], "900 K": [654, 554, 358, 166]}}, "conductivity_over_relaxation_time_1e18_per_ohm_m_s": {"300 K": [0.035, 0.34, 2.4, 16], "600 K": [0.02, 0.2, 1.8, 15], "900 K": [0.021, 0.16, 1.6, 14]}, "conductivity_over_relaxation_time_by_axis_1e18_per_ohm_m_s": {"a": {"300 K": [0.061, 0.57, 3.4, 19], "600 K": [0.027, 0.27, 2.5, 19], "900 K": [0.031, 0.22, 2.1, 19]}, "b": {"300 K": [0.018, 0.17, 1.1, 5.5], "600 K": [0.0081, 0.08, 0.72, 5.5], "900 K": [0.0092, 0.063, 0.61, 5.4]}, "c": {"300 K": [0.028, 0.28, 2.7, 23], "600 K": [0.024, 0.23, 2.3, 20], "900 K": [0.023, 0.2, 2.0, 18]}}, "undoped_seebeck_coefficient_microvolt_per_K": {"600 K": -385, "900 K": -310}, "undoped_seebeck_coefficient_with_scattering_by_density_of_states_microvolt_per_K": {"600 K": -644, "900 K": -527}, "undoped_seebeck_coefficient_by_axis_microvolt_per_K": {"a": {"600 K": -522, "900 K": -410}, "b": {"600 K": -575, "900 K": -441}, "c": {"600 K": 195, "900 K": null}}, "undoped_conductivity_over_relaxation_time_1e18_per_ohm_m_s": {"600 K": 0.00037, "900 K": 0.019}, "undoped_conductivity_over_relaxation_time_by_axis_1e18_per_ohm_m_s": {"a": {"600 K": 0.00065, "900 K": 0.034}, "b": {"600 K": 0.00022, "900 K": 0.011}, "c": {"600 K": 0.00023, "900 K": 0.011}}, "undoped_carriers_of_each_sign_per_cm3": {"600 K": 5300000000000000.0, "900 K": 2.9e+17}, "fermi_level_below_the_valence_band_top_eV": {"300 K": [-0.07, -0.01, 0.06, 0.17], "600 K": [-0.25, -0.13, -0.01, 0.15], "900 K": [-0.45, -0.28, -0.09, 0.11]}, "conductivity_mass_in_electron_masses": {"300 K": [0.79, 0.84, 1.2, 1.8], "600 K": [1.4, 1.4, 1.5, 1.9], "900 K": [1.8, 1.8, 1.8, 2.0]}, "seebeck_mass_in_electron_masses": {"300 K": [0.9, 0.96, 1.7, 3.3], "600 K": [2.2, 2.2, 2.4, 2.9], "900 K": [2.6, 2.6, 2.6, 2.7]}, "highest_power_factor_over_relaxation_time_1e10_W_per_m_K2_s": {"300 K": 15, "600 K": 32, "900 K": 46}, "doping_at_that_power_factor_per_cm3": {"300 K": 7e+20, "600 K": 9e+20, "900 K": 1e+21}, "seebeck_coefficient_at_that_power_factor_microvolt_per_K": {"300 K": 116, "600 K": 151, "900 K": 181}, "gap_of_these_bands_eV": 0.99}, "ground_state": {"method": "r²SCAN", "program": "dft", "energy_above_hull_meV_per_atom": 0, "magnetic_order": "none"}, "notes_on_the_results": {"notes": ["The undoped crystal's own electrons and holes change the coefficient by 10 μV/K or more up to 10¹⁸ per cm³ at 900 K, and the second set's often at heavier doping and lower temperature too. Those values hang on the gap, and on giving electrons and holes the same relaxation time. r²SCAN usually makes a gap too narrow. HSE06 gives these bands a gap of 1.57 eV.", "The bands have a gap of 0.99 eV, against a gap of 0.99 eV without spin–orbit coupling.", "Within 0.3 eV of their top, the valence bands have maxima at Γ (one valley), at Γ (one valley, 0.09 eV lower) and at Γ (one valley, 0.26 eV lower).", "The sums count the calculated bands' states within 1.2 eV of the band edges, with BoltzTraP2's limit on the Fermi function's argument (fd._FD_XMAX) set to 60. For the second set, our script finds the mean squared velocity at each energy in bins of 0.005 meV, on up to eight randomly shifted k-meshes.", "BoltzTraP2 interpolated the bands from 751 k-points that symmetry leaves distinct, and misses further points near the edges by about 1 meV. The crystal's lattice planes lie up to 11.4 Å apart, so each k-point near a band edge was put on a line of 16 across the zone, at right angles to those planes. As a check, the sums were repeated with lines of half as many, and with a Fourier series that is smoother from one line to the next, each time with other random shifts. That changes the given tables of Seebeck coefficients and conductivities by 4% or less, with a coefficient's size taken as at least 86 μV/K and at most 500. Any that it changes by over 5%, or doesn't give, is null, as is an axis's coefficient wherever its conductivity is. So is any mass or power factor that rests on one, or itself changes by over 10%, or whose best doping isn't settled.", "The undoped values hang on the gap, and the coefficient above all on the assumption that electrons and holes have the same relaxation time. At 600 K they hold only for a perfect crystal, since a real one's defects can outnumber so few carriers. At 300 K so few carriers cross the gap that they aren't given.", "The highest power factor is sought among the dopings of 10¹⁷ to 10²¹ per cm³ that give the coefficient the carriers' own sign, and leave the Fermi level within 0.5 eV of the gap. At 900 K it is still rising at one of those limits.", "The remaining notes are on the crystal's structure and ground state.", "At its size, the gap in r²SCAN is typically 20 to 40% too narrow, by our tests, and can be under half the real one."]}, "run_times": {"this_property": ["r²SCAN+SOC single point with band energies, 3 runs (16 atoms, 96 k-points): from 27 s (bands at 50 k-points) to 81 s (bands at 103 k-points) on 16 vCPUs, summing to 2.6 min.", "r²SCAN+SOC single point with band energies, 3 runs (16 atoms, 96 k-points): from 1.7 min (bands at 184 k-points) to 3.6 min (bands at 183 k-points) on 16 vCPUs (Intel Xeon), summing to 8.1 min.", "BoltzTraP2, band interpolation and Boltzmann transport, 3 runs (16 atoms, 10 bands): from 12 s (404 irreducible k-points) to 20 s (751 irreducible k-points) on 4 vCPUs (AMD EPYC), summing to 52 s.", "BoltzTraP2, band interpolation and search for valleys (16 atoms, 10 bands, 206 irreducible k-points): 3 s on 4 vCPUs (Intel Xeon).", "Together these used 2.9 vCPU-hours."]}}